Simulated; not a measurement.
{"formula": "Ag5Zn2F12", "space_group": "C2/m", "property": "refractive index and optical absorption", "method": {"name": "r²SCAN by independent particles, moved to HSE06's gap, without excitons, local fields, phonons or spin–orbit coupling", "program": "dft", "known_error": "We have no test on magnets, and in our tests on 54 other crystals with direct gaps over 1.2 eV, it missed the refractive index measured below the gap by 3% on average."}, "notes": ["The onsets share the error of HSE06's gap. We have no test on such magnets, and in our tests on 44 magnetic insulators of 3d metals HSE06 missed the measured gap by 0.7 eV on average.", "The remaining notes are on the crystal's structure and ground state.", "r²SCAN can choose the wrong magnetic order, or give one to a crystal that really has none."], "caution": "Some of these results are doubtful; see the notes after them.", "values": {"refractive_index_at_long_wavelengths": 2.22, "electronic_permittivity": 4.94, "refractive_index_at_589_nm": 1.66, "refractive_index_at_589_nm_by_polarisation": {"along b": 1.98, "at 36° from c": 1.49, "at 50° from a": 1.74}, "birefringence_at_long_wavelengths": 0.646, "birefringence_at_589_nm": 0.481, "abbe_number": null, "onset_of_direct_absorption_at_1_per_μm_eV": 1.51, "onset_above_band_gap_eV": 0.01, "onset_of_direct_absorption_at_10_per_μm_eV": 1.66, "direct_absorption_at_589_nm_per_μm": 25, "efficiency_of_an_ideal_solar_cell_0.5_μm_thick_by_direct_absorption_percent": 31.4}, "structure": {"cell": {"a": 12.409, "b": 6.036, "c": 7.321, "beta": 104.73}, "sites": [["Ag", "2a", 0, 0, 0], ["Ag", "4i", 0.2925, 0, 0.6526], ["Ag", "4i", 0.3297, 0, 0.1276], ["Zn", "4h", 0, 0.2434, 0.5], ["F", "4i", 0.0391, 0, 0.3457], ["F", "4i", 0.4757, 0, 0.6664], ["F", "8j", 0.1331, 0.2405, 0.0442], ["F", "8j", 0.1634, 0.2683, 0.6477]], "relaxed_in": "r²SCAN", "starting_structure": "a calculated one from the Alexandria database"}, "ground_state": {"method": "r²SCAN", "program": "dft", "energy_above_hull_meV_per_atom": 32, "magnetic_order": "antiferromagnetic", "kind_of_order_is_decided_in_this_method": false}, "notes_on_the_results": {"notes": ["Every transition is moved up by 1.13 eV, which makes the least direct gap 1.51 eV, as in HSE06. That is also its band gap, to within 0.02 eV.", "The transition across r²SCAN's least direct gap is forbidden or nearly so: its Kane energy 2|p|²/m is under 0.01 eV. No transition at that point up to 3.0 eV higher has a mean Kane energy of 1 eV.", "The polarisations' onsets lie close together: their spread, from where one reaches 1 per μm to where all do, is 0.06 eV.", "Up to 9 eV, the mean ε₂, smoothed by 0.1 eV, has peaks of 10 at 1.8 eV, 1.5 at 3.5 eV and 1.4 at 5.5 eV.", "Light of 589 nm lies above the direct gap, so the index there is the real part of a complex one, which we haven't tested and which can change fast with the wavelength. The mean index doesn't rise from 656 nm to 486, where it is 1.98 and 1.16, so it has no Abbe number.", "Sunlight (AM1.5G) offers 29.0 mA/cm² above the band gap of 1.50 eV, of which a film 500 nm thick on a mirror, with no reflection at its front, absorbs 28.4. With only the radiative loss of a perfect absorber with that gap, a film's efficiency would be 31.4%. That is as uncertain as the absorption near the edge.", "The shift exceeds the gap that it corrects, so the strength of the absorption near the edge is uncertain. Where that absorption is strong, the index is uncertain too, even at long wavelengths. In a magnet one shift for all transitions is crude, and those within an ion's own shell, which colour many such crystals, are missing.", "The remaining notes are on the crystal's structure and ground state.", "The magnetic order is undecided, since the lowest states are too close to rank with confidence.", "Without a U, the gap in r²SCAN of a compound with moments on an open d shell can be several times too narrow."]}, "run_times": {"this_property": ["HSE06 single point with band energies (38 atoms, 24 k-points, bands at 5 k-points, spin-polarised): 60 s on 32 vCPUs (AMD EPYC).", "r²SCAN single point with independent-particle optics (38 atoms, 72 k-points, 36-point k-mesh for the optics, 317 bands, k·p interpolation between the k-points, spin-polarised): 1.9 min on 16 vCPUs (AMD EPYC).", "r²SCAN single point with independent-particle optics (38 atoms, 72 k-points, 1 k-point for the optics, 44 empty bands, spin-polarised): 58 s on 16 vCPUs (AMD EPYC).", "Together these used 79 vCPU-minutes."]}}